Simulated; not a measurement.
{"formula": "Sc5ZrZn3", "space_group": "P6_3/mcm", "property": "Bader charges", "method": {"name": "r²SCAN, with Bader's analysis of the density", "program": "our DFT code", "known_error": "In our tests on over 100 crystals, our DFT code's and VASP's mean charges of an element differed by 0.01 e in the median, and by about 0.3 e at most, in perchlorates, where our DFT code's match a calculation with all the electrons."}, "notes": ["Sites are numbered by element in the order of the structure's list, and are given only where an element's atoms differ by 0.05 e or more.", "A Bader charge is not an oxidation state: in a salt it's usually smaller, and in an alloy it also counts how the atoms share the space.", "Our own script averages the atoms' charges, and gives any maximum of the density on a bond between two like atoms of a non-metal or metalloid to those atoms.", "Electrons between the atoms, as in an electride, count as an atom's unless the density has a maximum there.", "The remaining notes are on the crystal's structure and ground state.", "r²SCAN can give a metal moments that are too large, or that the real one lacks, and can choose the wrong order."], "caution": "The crystal's structure or ground state is in some doubt; see the notes after the results.", "values": {"mean_charges_e": {"Sc": 1.26, "Zr": 0.43, "Zn": -2.24}, "charges_of_unlike_sites_e": {"Sc1": 1.22, "Sc2": 1.28}, "mean_basin_volumes_Å3": {"Sc": 13.7, "Zr": 21.8, "Zn": 30.9}}, "structure": {"cell": {"a": 8.242, "c": 6.223}, "sites": [["Sc", "4d", "1/3", "2/3", 0], ["Sc", "6g", 0.3292, 0, 0.25], ["Zr", "2b", 0, 0, 0], ["Zn", "6g", 0.6624, 0, 0.25]], "relaxed_in": "r²SCAN", "starting_structure": "a calculated one from the Alexandria database"}, "ground_state": {"method": "r²SCAN", "program": "our DFT code", "energy_above_hull_meV_per_atom": 60, "magnetic_order": "antiferromagnetic", "kind_of_order_is_decided_in_this_method": false}, "notes_on_the_results": {"notes": ["The remaining notes are on the crystal's structure and ground state.", "The magnetic order is undecided, since the lowest states are too close to rank with confidence."]}, "run_times": {"this_property": ["Our DFT code, r²SCAN single point with Bader charges (36 atoms, 144 k-points, spin-polarised): 3.1 min on 16 vCPUs (AMD EPYC)."]}}